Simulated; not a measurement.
{"formula": "NiRuGaAl", "space_group": "Pmmm", "property": "relaxed structure and formation energy", "method": {"name": "r²SCAN", "program": "dft", "known_error": "On alloys and other crystals with few anions or none in our tests, it missed measured formation enthalpies by 0.05 eV per atom and volumes by 1.5% on average. Its competing phases and elements may have used any of our builds. Put on one zero, their energies agreed within 0.13 meV per atom in nine of ten, but about one magnetic run in fifty ended in another state."}, "notes": ["A learned potential took the relaxation's first steps, and DFT finished it. No distortion of lower symmetry was looked for, except any that an order of spins or orbitals brings, so the crystal may be unstable against one.", "The hull is built from a list of measured and predicted phases of these elements, in the same method. Most of those were relaxed by a learned potential and then loosely by DFT, which in a few left the potential's cell as it was.", "In our tests the cohesive energies of 22 transition metals missed by 0.4 eV per atom on average, and a compound carries its elements' errors in proportion.", "The states at the Fermi level are averaged over about 0.1 eV.", "Our list of phases has no other structure of this formula, so none was compared."], "structure": {"cell": {"a": 3.032, "b": 4.068, "c": 4.091}, "sites": [["Ni", "1a", 0, 0, 0], ["Ru", "1g", 0, 0.5, 0.5], ["Ga", "1f", 0.5, 0.5, 0], ["Al", "1d", 0.5, 0, 0.5]], "relaxed_in": "r²SCAN", "before_relaxation": {"source": "a calculated one from the Alexandria database", "space_group": "Pmmm", "cell": {"a": 3.056, "b": 4.115, "c": 4.142}, "sites": [["Ni", "1a", 0, 0, 0], ["Ru", "1g", 0, 0.5, 0.5], ["Ga", "1f", 0.5, 0.5, 0], ["Al", "1d", 0.5, 0, 0.5]]}}, "values": {"formation_energy_eV_per_atom": -0.592, "energy_above_hull_meV_per_atom": 2, "cohesive_energy_eV_per_atom": 4.94, "band_gap_eV": 0.0, "states_at_fermi_level_per_eV_per_atom": 0.24, "unenhanced_sommerfeld_coefficient_mJ_per_K2_per_mol_of_atoms": 0.56, "density_g_per_cm3": 8.44, "volume_Å3_per_atom": 12.61, "magnetic_order": "none", "dimensions_of_bonding": 3, "is_polar": false, "nearest_neighbours_Å": {"Ni–Ga": 2.54, "Ru–Al": 2.54}, "neighbours": {"Ni": "4 Ga at 2.54 Å, 4 Al at 2.55 Å and 4 Ru at 2.88 Å", "Ru": "4 Al at 2.54 Å, 4 Ga at 2.55 Å, 4 Ni at 2.88 Å and 2 Ru at 3.03 Å", "Ga": "4 Ni at 2.54 Å, 4 Ru at 2.55 Å and 4 Al at 2.88 Å", "Al": "4 Ru at 2.54 Å, 4 Ni at 2.55 Å and 4 Ga at 2.88 Å"}, "shortest_distances_of_other_pairs_Å": {"Ni–Ni": 3.03, "Ga–Ga": 3.03, "Al–Al": 3.03}, "lowest_mixture_of_other_formulas": [{"formula": "NiRu2Al3", "space_group": "Cmmm", "share_of_atoms": 0.5, "formation_energy_eV_per_atom": -0.782, "structure_is_from": "Alexandria"}, {"formula": "NiGa", "space_group": "P6/mmm", "share_of_atoms": 0.25, "formation_energy_eV_per_atom": -0.402, "structure_is_by_analogy": true}, {"formula": "NiRu2Ga3", "space_group": "Cmmm", "share_of_atoms": 0.25, "formation_energy_eV_per_atom": -0.408, "structure_is_by_analogy": true}], "energy_above_that_mixture_meV_per_atom": 2}, "notes_on_the_results": {"notes": ["The formation energy is relative to ferromagnetic fcc Ni, hcp Ru, α-Ga and fcc Al.", "The NiGa in the mixture lies 41 meV per atom below a measured form, which is in space group Pm-3m (COD 1523760).", "The relaxed crystal is itself among the listed phases, one from Alexandria.", "No lower state came from starting with parallel spins."]}, "run_times": {"relaxation_and_ground_state": ["The learned potential PET-OMat, first guess at the structure, which DFT may not use (4 atoms): 14 s on 4 vCPUs (AMD EPYC).", "r²SCAN single point, 4 runs (4 atoms): from 6 s (576 k-points, light settings) to 10 s (576 k-points, spin-polarised, light settings) on 4 vCPUs (AMD EPYC), summing to 32 s.", "r²SCAN relaxation (4 atoms, 756 k-points, 5 steps): 11 s on 4 vCPUs (AMD EPYC).", "r²SCAN relaxation (4 atoms, 4,224 k-points, 5 steps): 15 s on 16 vCPUs (AMD EPYC).", "r²SCAN single point with band energies (4 atoms, 882 k-points, bands at 667 k-points): 11 s on 4 vCPUs (AMD EPYC).", "Together these used 8.5 vCPU-minutes."]}}